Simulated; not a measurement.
{"material": "NbRh₃ on CdZnTe₂(110)", "family": "metallic compounds on III–V and II–VI semiconductors", "design": {"semiconductor": "CdZnTe2", "face": "(110)", "contact": "NbRh3"}, "name": "NbRh₃ on CdZnTe₂(110)", "semiconductor": "CdZnTe2", "semiconductor_face": "(110)", "contact": "NbRh3", "contact_structure": "relaxed from COD 1539040", "contact_space_group": "Pm-3m", "spin": "none, so any magnetic order is left out", "terminating_element": null, "segregated_element": null, "method": "Periodic cells of alternating semiconductor and contact, each with two interfaces and its own orientation of the contact, which takes the strain. The learned potential PET-MAD chose each cell's endings and arrangement. Our DFT code then relaxed all but the semiconductor's middle in r²SCAN (PAW, 480 eV). A barrier joins r²SCAN's Fermi level to the bulk's HSE06 band edges through the electrostatic potential in that middle, with spin–orbit coupling in the valence edge. It and the interface energy are means of the cell's two interfaces. The interface energy is against the bulk semiconductor and the strained contact, whose strain energy is the learned potential's, at the chemical potentials given, which are in the middle of any range that is left free, and against the pure element for any added atoms. That with no reservoir has each cell at the potentials that favour it least, of those that the two crystals allow with the difference between the two mixed elements held as given. A relaxation has settled once its forces are under 0.12 eV/Å and the next step promises under 0.03 eV, or once they are under 0.35 eV/Å and two steps have gained under 0.03 eV.", "check_against_measurements": {"summary": "This method failed its comparison with measurements on such contacts. Against 47 published barriers of cleanly laid contacts on III–V crystals, nearly all pure metals and two on an antimony-covered face, it was 0.30 eV off (root mean square), and 0.19 eV too low on average. The difference between two contacts on one crystal was 0.22 eV off, which is worse than the 0.17 eV of predicting none, though the difference between two semiconductors under one metal did beat that. These compounds, the ordered alloys and interface energies are unchecked. So these values are this method's, and aren't known to be a real contact's.", "properties": {}}, "notes": ["every interface is clean and at 0 K; the search lets the outer 3 to 4 Å of each crystal mix, which for a reactive metal can take up most or all of the contact, as that may be only 11 Å thick", "the search is short and can miss the lowest arrangement, and the barriers have no image lowering or band bending", "the k-mesh is shifted to leave out the zone's centre, so states at a band's very edge aren't sampled; a negative barrier means that the Fermi level lies in the band, and its size is rough", "VASP supplied the band edges' small steps from the k-mesh to the true extrema, and the spin–orbit shift", "the two mixed elements' chemical potentials differ as the energies of formation of CdTe and ZnTe do, or as nearly as the contact allows", "CdZnTe₂ is an ordered crystal, which stands for the alloy with equal parts", "a parent compound's calculated gap is 0.2 to 0.4 eV too narrow, so this crystal's is probably narrower than the real alloy's", "the comparison with measurements above has no II–VI crystal; in a separate one, electron barriers on ZnS, ZnTe and CdTe were nearly 0.4 eV too low"], "electron_barrier_eV": 0.51, "hole_barrier_eV": 0.97, "hse06_band_gap_eV": 1.48, "interface_energy_J_per_m2": 1.12, "interface_energy_with_no_reservoir_J_per_m2": 1.48, "values_are": "means over the cells", "cells_without_a_result": 0, "barrier_standard_error_eV": 0.1, "barrier_standard_error_is": "from the 0.14 eV by which such a contact's cells usually scatter", "chemical_potentials_against_the_elements_eV": {"Cd": -0.56, "Zn": -0.56, "Te": -0.56, "Nb": -1.15, "Rh": -0.38}, "cells": [{"contact_face": "(110)", "contact_strains_percent": [1.0, 0.1], "area_angstrom2": 85.5, "formula": "Cd18Nb20Rh68Te41Zn21", "electron_barrier_eV": 0.57, "hole_barrier_eV": 0.9, "interface_energy_J_per_m2": 1.2, "k_mesh": [4, 2, 1], "largest_force_eV_per_angstrom": 0.083, "relaxation_settled": true, "thickest_mixed_layer_angstrom": 0.0, "contact_atoms": 88, "contact_atoms_over_3.6_angstrom_from_the_semiconductors": 59, "structure_from_the_learned_potential": {"lattice_angstrom": [[4.468, 6.376, 0.0], [-8.936, 6.376, 0.0], [3.585, 2.088, 44.743]], "species": ["Rh", "Rh", "Rh", "Rh", "Rh", "Rh", "Rh", "Rh", "Nb", "Nb", "Nb", "Rh", "Rh", "Nb", "Rh", "Rh", "Rh", "Rh", "Rh", "Rh", "Rh", "Rh", "Rh", "Rh", "Zn", "Zn", "Zn", "Zn", "Te", "Te", "Te", "Te", "Te", "Te", "Te", "Cd", "Cd", "Cd", "Zn", "Te", "Zn", "Te", "Zn", "Te", "Te", "Cd", "Te", "Cd", "Te", "Cd", "Zn", "Te", "Zn", "Te", "Zn", "Te", "Te", "Cd", "Te", "Cd", "Te", "Cd", "Zn", "Te", "Zn", "Te", "Zn", "Te", "Te", "Cd", "Te", "Cd", "Te", "Cd", "Zn", "Te", "Zn", "Te", "Zn", "Te", "Te", "Cd", "Te", "Cd", "Te", "Cd", "Te", "Zn", "Te", "Zn", "Zn", "Te", "Cd", "Cd", "Cd", "Te", "Te", "Te", "Te", "Te", "Te", "Te", "Zn", "Zn", "Rh", "Rh", "Rh", "Rh", "Rh", "Rh", "Rh", "Rh", "Rh", "Rh", "Rh", "Rh", "Nb", "Nb", "Nb", "Nb", "Rh", "Rh", "Rh", "Rh", "Rh", "Rh", "Rh", "Rh", "Nb", "Nb", "Nb", "Nb", "Rh", "Rh", "Rh", "Rh", "Rh", "Rh", "Rh", "Rh", "Rh", "Rh", "Rh", "Rh", "Nb", "Nb", "Nb", "Nb", "Rh", "Rh", "Rh", "Rh", "Rh", "Rh", "Rh", "Rh", "Rh", "Rh", "Rh", "Rh", "Nb", "Nb", "Nb", "Nb", "Rh", "Rh", "Rh", "Rh"], "cartesian_positions_angstrom": [[-4.414, 5.379, -16.994], [-2.196, 3.796, -16.974], [-4.441, 10.16, -16.962], [-2.196, 8.572, -16.979], [2.277, 5.38, -16.942], [-6.669, 6.987, -16.952], [0.039, 2.188, -16.94], [0.049, 6.98, -16.938], [-4.414, 7.743, -15.678], [2.246, 7.795, -15.655], [-2.216, 10.967, -15.656], [-2.156, 6.186, -15.658], [0.034, 9.402, -15.616], [0.032, 4.59, -15.569], [-4.428, 12.53, -15.601], [-6.672, 9.365, -15.591], [-4.395, 5.417, -14.304], [-2.186, 8.605, -14.306], [-2.147, 3.813, -14.248], [-4.429, 10.099, -14.21], [0.075, 7.067, -14.198], [0.034, 2.112, -14.196], [2.272, 5.41, -14.194], [-6.636, 6.95, -14.172], [-4.279, 12.39, -12.983], [-2.222, 6.05, -13.067], [-6.474, 4.511, -12.994], [-0.109, 4.823, -12.792], [1.983, 3.164, -12.783], [-4.434, 7.67, -12.782], [-2.138, 1.539, -12.75], [-1.031, 8.218, -11.957], [-4.437, 11.48, -10.167], [-4.437, 5.103, -10.113], [-0.052, 4.831, -10.028], [-2.38, 3.242, -9.938], [2.326, 3.36, -9.803], [-2.204, 9.846, -9.719], [-4.445, 6.337, -7.809], [-2.241, 7.841, -7.793], [-8.93, 6.374, -7.825], [-6.67, 7.82, -7.811], [-0.034, 6.367, -7.816], [2.202, 7.797, -7.836], [-4.468, 4.912, -5.585], [-2.234, 9.564, -5.585], [-4.468, 11.288, -5.585], [2.234, 3.188, -5.585], [0.0, 4.912, -5.585], [-2.234, 3.188, -5.585], [-4.468, 6.376, -3.351], [-2.234, 7.841, -3.351], [-8.936, 6.376, -3.351], [-6.702, 7.841, -3.351], [0.0, 6.376, -3.351], [2.234, 7.841, -3.351], [-4.468, 4.912, -1.117], [-2.234, 9.564, -1.117], [-4.468, 11.288, -1.117], [2.234, 3.188, -1.117], [0.0, 4.912, -1.117], [-2.234, 3.188, -1.117], [-4.468, 6.376, 1.117], [-2.234, 7.841, 1.117], [-8.936, 6.376, 1.117], [-6.702, 7.841, 1.117], [0.0, 6.376, 1.117], [2.234, 7.841, 1.117], [-4.468, 4.912, 3.351], [-2.234, 9.564, 3.351], [-4.468, 11.288, 3.351], [2.234, 3.188, 3.351], [0.0, 4.912, 3.351], [-2.234, 3.188, 3.351], [-4.468, 6.376, 5.585], [-2.234, 7.841, 5.585], [-8.936, 6.376, 5.585], [-6.702, 7.841, 5.585], [0.0, 6.376, 5.585], [2.234, 7.841, 5.585], [-4.448, 4.922, 7.799], [-2.22, 9.602, 7.754], [-4.458, 11.31, 7.847], [2.249, 3.19, 7.809], [0.01, 4.913, 7.843], [-2.214, 3.173, 7.807], [-2.21, 7.818, 9.953], [-4.483, 6.416, 10.001], [2.268, 7.786, 10.051], [0.009, 6.356, 10.1], [-4.407, 12.715, 10.134], [-6.707, 7.903, 10.108], [-2.152, 9.934, 11.677], [-2.212, 3.61, 11.692], [2.219, 3.583, 12.012], [-4.44, 5.115, 12.251], [-4.366, 11.381, 12.432], [-0.046, 5.138, 12.466], [-3.251, 6.815, 15.421], [1.7, 3.239, 15.436], [-0.682, 9.703, 15.438], [3.341, 6.912, 15.444], [-0.803, 5.082, 15.671], [-3.122, 11.47, 15.706], [-7.586, 7.418, 16.894], [-3.06, 4.326, 16.886], [-0.802, 2.749, 16.89], [-5.328, 5.845, 16.894], [-3.051, 9.099, 16.898], [-0.878, 7.432, 16.898], [-5.3, 10.691, 16.914], [1.379, 5.848, 16.909], [1.392, 8.274, 18.207], [-5.317, 8.266, 18.216], [-0.844, 5.083, 18.274], [-3.079, 11.453, 18.285], [-3.09, 6.677, 18.284], [-0.845, 9.868, 18.292], [3.617, 6.678, 18.297], [1.388, 3.49, 18.296], [-7.544, 7.468, 19.618], [-3.076, 4.276, 19.611], [-0.85, 2.692, 19.614], [-0.838, 7.474, 19.612], [-3.088, 9.065, 19.616], [-5.319, 5.885, 19.618], [1.382, 5.883, 19.621], [-5.308, 10.654, 19.627], [-5.316, 8.269, 20.919], [-0.846, 5.083, 20.961], [-3.081, 11.458, 20.966], [1.387, 8.273, 20.909], [1.389, 3.485, 20.986], [-3.076, 6.672, 20.984], [3.625, 6.674, 20.992], [-0.847, 9.864, 20.985], [-5.314, 10.656, 22.339], [-0.841, 7.471, 22.326], [-7.544, 7.472, 22.337], [-3.077, 4.279, 22.322], [-3.082, 9.063, 22.332], [1.392, 5.878, 22.332], [-5.311, 5.879, 22.333], [-0.845, 2.686, 22.332], [-3.08, 6.678, 23.687], [1.388, 3.49, 23.694], [-0.846, 9.863, 23.689], [3.624, 6.674, 23.708], [-5.312, 8.268, 23.697], [-0.841, 5.078, 23.694], [-3.077, 11.454, 23.7], [1.393, 8.266, 23.684], [-3.08, 9.064, 25.061], [1.394, 5.875, 25.056], [-5.312, 5.876, 25.058], [-0.841, 2.688, 25.061], [-0.844, 7.468, 25.049], [-5.31, 10.659, 25.067], [-3.076, 4.285, 25.04], [-7.545, 7.47, 25.066], [-0.837, 5.074, 26.459], [-5.316, 8.265, 26.45], [1.394, 8.278, 26.411], [-3.085, 11.46, 26.446], [-3.078, 6.673, 26.408], [1.395, 3.483, 26.415], [-0.844, 9.862, 26.398], [3.631, 6.672, 26.439]]}, "structure_relaxed_in_r2scan": {"lattice_angstrom": [[4.468, 6.376, 0.0], [-8.936, 6.376, 0.0], [3.576, 2.083, 44.738]], "species": ["Rh", "Rh", "Rh", "Rh", "Rh", "Rh", "Rh", "Rh", "Nb", "Nb", "Nb", "Rh", "Rh", "Nb", "Rh", "Rh", "Rh", "Rh", "Rh", "Rh", "Rh", "Rh", "Rh", "Rh", "Zn", "Zn", "Zn", "Zn", "Te", "Te", "Te", "Te", "Te", "Te", "Te", "Cd", "Cd", "Cd", "Zn", "Te", "Zn", "Te", "Zn", "Te", "Te", "Cd", "Te", "Cd", "Te", "Cd", "Zn", "Te", "Zn", "Te", "Zn", "Te", "Te", "Cd", "Te", "Cd", "Te", "Cd", "Zn", "Te", "Zn", "Te", "Zn", "Te", "Te", "Cd", "Te", "Cd", "Te", "Cd", "Zn", "Te", "Zn", "Te", "Zn", "Te", "Te", "Cd", "Te", "Cd", "Te", "Cd", "Te", "Zn", "Te", "Zn", "Zn", "Te", "Cd", "Cd", "Cd", "Te", "Te", "Te", "Te", "Te", "Te", "Te", "Zn", "Zn", "Rh", "Rh", "Rh", "Rh", "Rh", "Rh", "Rh", "Rh", "Rh", "Rh", "Rh", "Rh", "Nb", "Nb", "Nb", "Nb", "Rh", "Rh", "Rh", "Rh", "Rh", "Rh", "Rh", "Rh", "Nb", "Nb", "Nb", "Nb", "Rh", "Rh", "Rh", "Rh", "Rh", "Rh", "Rh", "Rh", "Rh", "Rh", "Rh", "Rh", "Nb", "Nb", "Nb", "Nb", "Rh", "Rh", "Rh", "Rh", "Rh", "Rh", "Rh", "Rh", "Rh", "Rh", "Rh", "Rh", "Nb", "Nb", "Nb", "Nb", "Rh", "Rh", "Rh", "Rh"], "cartesian_positions_angstrom": [[-4.415, 5.397, -16.997], [-2.175, 3.802, -16.985], [-4.42, 10.166, -16.96], [-2.191, 8.578, -16.975], [2.274, 5.395, -16.944], [-6.659, 6.986, -16.958], [0.035, 2.204, -16.95], [0.055, 6.97, -16.952], [-4.405, 7.748, -15.685], [2.271, 7.798, -15.656], [-2.196, 10.993, -15.648], [-2.146, 6.197, -15.66], [0.052, 9.404, -15.628], [0.021, 4.589, -15.593], [-4.415, 12.531, -15.622], [-6.668, 9.38, -15.626], [-4.378, 5.402, -14.299], [-2.163, 8.651, -14.272], [-2.144, 3.823, -14.26], [-4.467, 10.086, -14.188], [0.058, 7.074, -14.207], [0.046, 2.146, -14.224], [2.251, 5.414, -14.191], [-6.628, 6.951, -14.172], [-4.281, 12.392, -12.997], [-2.195, 6.042, -13.05], [-6.513, 4.543, -12.96], [-0.076, 4.788, -12.804], [2.047, 3.107, -12.778], [-4.425, 7.648, -12.801], [-2.088, 1.504, -12.765], [-0.986, 8.188, -11.931], [-4.436, 11.498, -10.139], [-4.474, 5.07, -10.09], [-0.079, 4.798, -10.029], [-2.414, 3.207, -9.986], [2.333, 3.362, -9.843], [-2.248, 9.81, -9.743], [-4.464, 6.333, -7.818], [-2.256, 7.83, -7.787], [-8.932, 6.383, -7.824], [-6.674, 7.84, -7.815], [-0.043, 6.358, -7.839], [2.193, 7.796, -7.834], [-4.468, 4.912, -5.585], [-2.234, 9.564, -5.585], [-4.468, 11.288, -5.585], [2.234, 3.188, -5.585], [0.0, 4.912, -5.585], [-2.234, 3.188, -5.585], [-4.468, 6.376, -3.351], [-2.234, 7.841, -3.351], [-8.936, 6.376, -3.351], [-6.702, 7.841, -3.351], [0.0, 6.376, -3.351], [2.234, 7.841, -3.351], [-4.468, 4.912, -1.117], [-2.234, 9.564, -1.117], [-4.468, 11.288, -1.117], [2.234, 3.188, -1.117], [0.0, 4.912, -1.117], [-2.234, 3.188, -1.117], [-4.468, 6.376, 1.117], [-2.234, 7.841, 1.117], [-8.936, 6.376, 1.117], [-6.702, 7.841, 1.117], [0.0, 6.376, 1.117], [2.234, 7.841, 1.117], [-4.468, 4.912, 3.351], [-2.234, 9.564, 3.351], [-4.468, 11.288, 3.351], [2.234, 3.188, 3.351], [0.0, 4.912, 3.351], [-2.234, 3.188, 3.351], [-4.468, 6.376, 5.585], [-2.234, 7.841, 5.585], [-8.936, 6.376, 5.585], [-6.702, 7.841, 5.585], [0.0, 6.376, 5.585], [2.234, 7.841, 5.585], [-4.451, 4.922, 7.79], [-2.229, 9.603, 7.768], [-4.461, 11.315, 7.838], [2.247, 3.186, 7.827], [0.011, 4.914, 7.823], [-2.216, 3.172, 7.823], [-2.217, 7.812, 9.95], [-4.492, 6.407, 10.004], [2.271, 7.796, 10.06], [0.01, 6.352, 10.086], [-4.406, 12.704, 10.144], [-6.71, 7.91, 10.122], [-2.165, 9.91, 11.703], [-2.22, 3.614, 11.728], [2.211, 3.569, 12.071], [-4.459, 5.11, 12.248], [-4.371, 11.375, 12.426], [-0.045, 5.151, 12.434], [-3.259, 6.828, 15.448], [1.721, 3.212, 15.433], [-0.653, 9.676, 15.454], [3.323, 6.933, 15.456], [-0.804, 5.074, 15.677], [-3.116, 11.47, 15.702], [-7.585, 7.415, 16.896], [-3.056, 4.327, 16.891], [-0.806, 2.75, 16.895], [-5.331, 5.839, 16.899], [-3.047, 9.102, 16.896], [-0.876, 7.428, 16.9], [-5.3, 10.676, 16.918], [1.378, 5.859, 16.916], [1.396, 8.275, 18.194], [-5.319, 8.264, 18.202], [-0.841, 5.083, 18.292], [-3.084, 11.454, 18.298], [-3.076, 6.674, 18.3], [-0.849, 9.87, 18.3], [3.63, 6.667, 18.301], [1.382, 3.495, 18.297], [-7.549, 7.47, 19.63], [-3.08, 4.286, 19.62], [-0.842, 2.687, 19.623], [-0.845, 7.476, 19.624], [-3.079, 9.064, 19.624], [-5.313, 5.877, 19.625], [1.39, 5.876, 19.63], [-5.315, 10.665, 19.635], [-5.315, 8.269, 20.921], [-0.843, 5.08, 20.965], [-3.078, 11.459, 20.968], [1.391, 8.27, 20.912], [1.392, 3.483, 20.985], [-3.082, 6.676, 20.99], [3.621, 6.676, 20.995], [-0.843, 9.864, 20.99], [-5.313, 10.654, 22.336], [-0.838, 7.468, 22.324], [-7.546, 7.475, 22.338], [-3.074, 4.278, 22.322], [-3.082, 9.065, 22.331], [1.39, 5.883, 22.332], [-5.314, 5.885, 22.331], [-0.847, 2.689, 22.33], [-3.075, 6.676, 23.688], [1.39, 3.488, 23.691], [-0.847, 9.863, 23.69], [3.625, 6.673, 23.704], [-5.31, 8.268, 23.697], [-0.842, 5.079, 23.696], [-3.078, 11.457, 23.702], [1.389, 8.269, 23.69], [-3.079, 9.065, 25.056], [1.393, 5.872, 25.052], [-5.307, 5.88, 25.053], [-0.836, 2.689, 25.056], [-0.844, 7.471, 25.047], [-5.31, 10.657, 25.06], [-3.076, 4.286, 25.04], [-7.544, 7.473, 25.063], [-0.84, 5.075, 26.451], [-5.319, 8.263, 26.45], [1.396, 8.279, 26.406], [-3.078, 11.46, 26.437], [-3.078, 6.672, 26.408], [1.387, 3.486, 26.41], [-0.847, 9.867, 26.396], [3.628, 6.675, 26.43]]}}, {"contact_face": "(100)", "contact_strains_percent": [0.7, -5.4], "area_angstrom2": 85.5, "formula": "Cd19Nb18Rh63Te40Zn21", "electron_barrier_eV": 0.44, "hole_barrier_eV": 1.03, "interface_energy_J_per_m2": 1.04, "rough_electron_barriers_at_the_semiconductors_upper_and_lower_faces_from_the_field_in_its_middle_eV": [0.27, 0.61], "k_mesh": [4, 2, 1], "largest_force_eV_per_angstrom": 0.035, "relaxation_settled": true, "thickest_mixed_layer_angstrom": 0.1, "contact_atoms": 81, "contact_atoms_over_3.6_angstrom_from_the_semiconductors": 51, "structure_from_the_learned_potential": {"lattice_angstrom": [[4.468, 6.376, 0.0], [-8.936, 6.376, 0.0], [2.624, -2.127, 43.055]], "species": ["Rh", "Rh", "Nb", "Nb", "Rh", "Rh", "Rh", "Rh", "Nb", "Nb", "Nb", "Nb", "Rh", "Rh", "Rh", "Rh", "Rh", "Rh", "Rh", "Rh", "Rh", "Zn", "Rh", "Te", "Te", "Zn", "Zn", "Te", "Te", "Te", "Cd", "Te", "Cd", "Cd", "Te", "Zn", "Te", "Zn", "Te", "Zn", "Te", "Te", "Cd", "Te", "Cd", "Te", "Cd", "Zn", "Te", "Zn", "Te", "Zn", "Te", "Te", "Cd", "Te", "Cd", "Te", "Cd", "Zn", "Te", "Zn", "Te", "Zn", "Te", "Te", "Cd", "Te", "Cd", "Te", "Cd", "Zn", "Te", "Zn", "Te", "Zn", "Te", "Te", "Cd", "Te", "Cd", "Te", "Cd", "Zn", "Zn", "Zn", "Te", "Te", "Te", "Cd", "Te", "Cd", "Cd", "Te", "Te", "Cd", "Te", "Te", "Te", "Zn", "Zn", "Zn", "Rh", "Rh", "Rh", "Rh", "Rh", "Rh", "Rh", "Rh", "Rh", "Rh", "Rh", "Nb", "Nb", "Nb", "Nb", "Nb", "Nb", "Rh", "Rh", "Rh", "Rh", "Rh", "Rh", "Rh", "Rh", "Rh", "Rh", "Rh", "Rh", "Rh", "Rh", "Rh", "Rh", "Rh", "Rh", "Rh", "Rh", "Rh", "Rh", "Rh", "Rh", "Nb", "Nb", "Nb", "Nb", "Nb", "Nb", "Rh", "Rh", "Rh", "Rh", "Rh", "Rh", "Rh", "Rh", "Rh", "Rh", "Rh", "Rh"], "cartesian_positions_angstrom": [[-5.816, 9.51, -16.549], [-7.962, 6.323, -16.515], [-3.202, 9.994, -16.551], [-5.414, 6.907, -16.505], [-2.876, 7.366, -16.441], [-5.114, 4.22, -16.445], [0.216, 5.25, -16.4], [-2.042, 2.029, -16.379], [0.558, 2.579, -16.369], [-2.45, 4.714, -16.314], [2.824, 5.789, -16.325], [-0.233, 7.913, -16.308], [-4.53, 11.009, -14.64], [-1.94, 9.061, -14.518], [-4.056, 5.787, -14.478], [-1.338, 6.361, -14.48], [-3.642, 3.106, -14.469], [-0.922, 3.676, -14.466], [1.744, 4.076, -14.442], [-4.69, 8.376, -14.435], [1.375, 6.795, -14.4], [-6.738, 5.688, -14.401], [-0.273, 1.002, -14.342], [-6.955, 8.278, -13.056], [-5.305, 4.21, -12.772], [0.168, 5.268, -12.716], [3.03, 5.555, -12.741], [-2.937, 7.426, -12.684], [-2.014, 2.114, -12.638], [-4.604, 11.326, -10.284], [-6.702, 9.363, -10.234], [0.073, 4.867, -10.054], [-2.26, 3.321, -9.866], [-2.206, 10.005, -9.694], [-4.351, 5.13, -9.771], [-4.458, 6.526, -7.624], [-2.193, 7.895, -7.853], [-8.975, 6.281, -7.898], [-6.76, 7.83, -7.872], [0.02, 6.372, -7.819], [2.244, 7.808, -7.831], [-4.468, 4.912, -5.585], [-2.234, 9.564, -5.585], [-4.468, 11.288, -5.585], [2.234, 3.188, -5.585], [0.0, 4.912, -5.585], [-2.234, 3.188, -5.585], [-4.468, 6.376, -3.351], [-2.234, 7.841, -3.351], [-8.936, 6.376, -3.351], [-6.702, 7.841, -3.351], [0.0, 6.376, -3.351], [2.234, 7.841, -3.351], [-4.468, 4.912, -1.117], [-2.234, 9.564, -1.117], [-4.468, 11.288, -1.117], [2.234, 3.188, -1.117], [0.0, 4.912, -1.117], [-2.234, 3.188, -1.117], [-4.468, 6.376, 1.117], [-2.234, 7.841, 1.117], [-8.936, 6.376, 1.117], [-6.702, 7.841, 1.117], [0.0, 6.376, 1.117], [2.234, 7.841, 1.117], [-4.468, 4.912, 3.351], [-2.234, 9.564, 3.351], [-4.468, 11.288, 3.351], [2.234, 3.188, 3.351], [0.0, 4.912, 3.351], [-2.234, 3.188, 3.351], [-4.468, 6.376, 5.585], [-2.234, 7.841, 5.585], [-8.936, 6.376, 5.585], [-6.702, 7.841, 5.585], [0.0, 6.376, 5.585], [2.234, 7.841, 5.585], [-4.486, 4.868, 7.784], [-2.248, 9.531, 7.817], [-4.428, 11.314, 7.832], [2.272, 3.222, 7.773], [-0.003, 4.893, 7.818], [-2.233, 3.166, 7.818], [-4.538, 6.346, 9.962], [-8.859, 6.436, 10.023], [-0.019, 6.363, 10.025], [-2.294, 7.752, 10.035], [2.242, 7.78, 10.048], [-6.65, 7.938, 10.075], [2.371, 3.528, 12.066], [-4.511, 4.747, 12.112], [-2.38, 9.433, 12.225], [-2.21, 3.154, 12.199], [-0.036, 4.938, 12.293], [-4.283, 11.539, 12.339], [-5.522, 4.286, 14.701], [-2.847, 7.633, 14.719], [-2.437, 2.088, 14.92], [-6.238, 9.435, 14.957], [-8.304, 6.204, 14.968], [-0.205, 5.311, 14.971], [-4.276, 5.794, 16.624], [-4.61, 8.323, 16.651], [-1.752, 6.307, 16.721], [-1.29, 3.673, 16.728], [-4.978, 11.071, 16.73], [0.884, 6.87, 16.731], [-0.926, 0.96, 16.725], [-7.287, 7.875, 16.738], [-3.936, 3.266, 16.747], [1.288, 4.226, 16.752], [-2.022, 9.012, 16.799], [-6.788, 5.281, 16.814], [2.417, 5.781, 18.582], [0.18, 2.596, 18.597], [-0.569, 7.901, 18.617], [-3.539, 10.039, 18.62], [-2.775, 4.706, 18.67], [-5.795, 6.853, 18.686], [-6.118, 9.472, 18.673], [-0.205, 5.269, 18.694], [-2.432, 2.065, 18.703], [-8.386, 6.306, 18.71], [-3.191, 7.362, 18.734], [-5.39, 4.186, 18.771], [-1.672, 6.312, 20.69], [1.302, 4.185, 20.657], [-4.666, 8.45, 20.683], [-3.902, 3.115, 20.693], [-0.934, 0.999, 20.67], [-6.907, 5.261, 20.695], [-4.285, 5.79, 20.697], [-1.299, 3.649, 20.67], [-7.268, 7.915, 20.672], [-2.056, 8.971, 20.689], [0.937, 6.838, 20.674], [-5.04, 11.095, 20.677], [-3.168, 7.383, 22.643], [-0.175, 5.234, 22.648], [-6.167, 9.509, 22.664], [-5.414, 4.193, 22.642], [-2.397, 2.042, 22.657], [-8.393, 6.329, 22.678], [-2.793, 4.704, 22.624], [0.188, 2.591, 22.668], [-5.789, 6.864, 22.65], [-0.549, 7.911, 22.631], [2.425, 5.771, 22.651], [-3.563, 10.045, 22.649], [-1.675, 6.305, 24.593], [1.297, 4.174, 24.67], [-4.673, 8.458, 24.604], [-3.909, 3.115, 24.569], [-0.929, 1.001, 24.686], [-6.897, 5.255, 24.634], [-4.295, 5.792, 24.582], [-1.308, 3.648, 24.63], [-7.257, 7.898, 24.69], [-2.066, 8.982, 24.583], [0.946, 6.82, 24.616], [-5.03, 11.103, 24.669]]}, "structure_relaxed_in_r2scan": {"lattice_angstrom": [[4.468, 6.376, 0.0], [-8.936, 6.376, 0.0], [2.643, -2.12, 43.035]], "species": ["Rh", "Rh", "Nb", "Nb", "Rh", "Rh", "Rh", "Rh", "Nb", "Nb", "Nb", "Nb", "Rh", "Rh", "Rh", "Rh", "Rh", "Rh", "Rh", "Rh", "Rh", "Zn", "Rh", "Te", "Te", "Zn", "Zn", "Te", "Te", "Te", "Cd", "Te", "Cd", "Cd", "Te", "Zn", "Te", "Zn", "Te", "Zn", "Te", "Te", "Cd", "Te", "Cd", "Te", "Cd", "Zn", "Te", "Zn", "Te", "Zn", "Te", "Te", "Cd", "Te", "Cd", "Te", "Cd", "Zn", "Te", "Zn", "Te", "Zn", "Te", "Te", "Cd", "Te", "Cd", "Te", "Cd", "Zn", "Te", "Zn", "Te", "Zn", "Te", "Te", "Cd", "Te", "Cd", "Te", "Cd", "Zn", "Zn", "Zn", "Te", "Te", "Te", "Cd", "Te", "Cd", "Cd", "Te", "Te", "Cd", "Te", "Te", "Te", "Zn", "Zn", "Zn", "Rh", "Rh", "Rh", "Rh", "Rh", "Rh", "Rh", "Rh", "Rh", "Rh", "Rh", "Nb", "Nb", "Nb", "Nb", "Nb", "Nb", "Rh", "Rh", "Rh", "Rh", "Rh", "Rh", "Rh", "Rh", "Rh", "Rh", "Rh", "Rh", "Rh", "Rh", "Rh", "Rh", "Rh", "Rh", "Rh", "Rh", "Rh", "Rh", "Rh", "Rh", "Nb", "Nb", "Nb", "Nb", "Nb", "Nb", "Rh", "Rh", "Rh", "Rh", "Rh", "Rh", "Rh", "Rh", "Rh", "Rh", "Rh", "Rh"], "cartesian_positions_angstrom": [[-5.845, 9.495, -16.527], [-7.963, 6.305, -16.487], [-3.23, 9.976, -16.539], [-5.436, 6.906, -16.479], [-2.882, 7.343, -16.447], [-5.13, 4.217, -16.445], [0.196, 5.229, -16.407], [-2.038, 2.027, -16.397], [0.552, 2.566, -16.358], [-2.464, 4.711, -16.318], [2.817, 5.781, -16.345], [-0.243, 7.891, -16.311], [-4.597, 11.016, -14.641], [-1.902, 9.026, -14.542], [-4.059, 5.782, -14.495], [-1.347, 6.342, -14.493], [-3.64, 3.112, -14.501], [-0.948, 3.661, -14.502], [1.699, 4.144, -14.443], [-4.608, 8.377, -14.485], [1.36, 6.832, -14.45], [-6.75, 5.575, -14.404], [-0.299, 1.0, -14.346], [-6.9, 8.32, -13.146], [-5.277, 4.168, -12.79], [0.137, 5.285, -12.726], [3.015, 5.567, -12.71], [-2.916, 7.402, -12.699], [-2.029, 2.116, -12.664], [-4.592, 11.303, -10.24], [-6.678, 9.315, -10.313], [0.095, 4.858, -10.081], [-2.248, 3.34, -9.86], [-2.185, 9.998, -9.702], [-4.35, 5.143, -9.772], [-4.461, 6.531, -7.632], [-2.183, 7.896, -7.844], [-8.967, 6.275, -7.911], [-6.763, 7.844, -7.873], [0.027, 6.36, -7.85], [2.251, 7.807, -7.824], [-4.468, 4.912, -5.585], [-2.234, 9.564, -5.585], [-4.468, 11.288, -5.585], [2.234, 3.188, -5.585], [0.0, 4.912, -5.585], [-2.234, 3.188, -5.585], [-4.468, 6.376, -3.351], [-2.234, 7.841, -3.351], [-8.936, 6.376, -3.351], [-6.702, 7.841, -3.351], [0.0, 6.376, -3.351], [2.234, 7.841, -3.351], [-4.468, 4.912, -1.117], [-2.234, 9.564, -1.117], [-4.468, 11.288, -1.117], [2.234, 3.188, -1.117], [0.0, 4.912, -1.117], [-2.234, 3.188, -1.117], [-4.468, 6.376, 1.117], [-2.234, 7.841, 1.117], [-8.936, 6.376, 1.117], [-6.702, 7.841, 1.117], [0.0, 6.376, 1.117], [2.234, 7.841, 1.117], [-4.468, 4.912, 3.351], [-2.234, 9.564, 3.351], [-4.468, 11.288, 3.351], [2.234, 3.188, 3.351], [0.0, 4.912, 3.351], [-2.234, 3.188, 3.351], [-4.468, 6.376, 5.585], [-2.234, 7.841, 5.585], [-8.936, 6.376, 5.585], [-6.702, 7.841, 5.585], [0.0, 6.376, 5.585], [2.234, 7.841, 5.585], [-4.49, 4.872, 7.777], [-2.252, 9.523, 7.839], [-4.423, 11.322, 7.833], [2.27, 3.224, 7.791], [-0.004, 4.904, 7.82], [-2.233, 3.17, 7.834], [-4.555, 6.337, 9.973], [-8.843, 6.448, 10.033], [-0.013, 6.363, 10.053], [-2.3, 7.745, 10.046], [2.248, 7.789, 10.045], [-6.638, 7.967, 10.098], [2.379, 3.553, 12.124], [-4.524, 4.725, 12.099], [-2.435, 9.479, 12.21], [-2.203, 3.155, 12.226], [-0.04, 4.954, 12.316], [-4.295, 11.605, 12.365], [-5.506, 4.235, 14.704], [-2.862, 7.643, 14.747], [-2.432, 2.093, 14.936], [-6.241, 9.422, 14.974], [-8.34, 6.197, 15.004], [-0.18, 5.298, 14.983], [-4.272, 5.796, 16.613], [-4.605, 8.342, 16.669], [-1.738, 6.307, 16.721], [-1.295, 3.667, 16.756], [-4.992, 11.055, 16.752], [0.89, 6.874, 16.758], [-0.93, 0.977, 16.751], [-7.274, 7.869, 16.758], [-3.938, 3.255, 16.754], [1.288, 4.21, 16.768], [-2.019, 8.988, 16.826], [-6.791, 5.263, 16.804], [2.421, 5.775, 18.567], [0.182, 2.584, 18.575], [-0.571, 7.893, 18.627], [-3.539, 10.024, 18.609], [-2.775, 4.697, 18.674], [-5.793, 6.846, 18.683], [-6.129, 9.466, 18.684], [-0.208, 5.26, 18.685], [-2.433, 2.068, 18.703], [-8.373, 6.298, 18.698], [-3.19, 7.351, 18.721], [-5.401, 4.177, 18.772], [-1.67, 6.3, 20.681], [1.305, 4.181, 20.653], [-4.668, 8.442, 20.684], [-3.899, 3.116, 20.692], [-0.927, 0.988, 20.661], [-6.904, 5.258, 20.678], [-4.283, 5.786, 20.682], [-1.296, 3.648, 20.662], [-7.268, 7.903, 20.667], [-2.055, 8.967, 20.699], [0.932, 6.831, 20.669], [-5.033, 11.09, 20.674], [-3.163, 7.378, 22.633], [-0.177, 5.229, 22.641], [-6.165, 9.508, 22.658], [-5.415, 4.194, 22.634], [-2.395, 2.038, 22.639], [-8.389, 6.32, 22.665], [-2.794, 4.696, 22.613], [0.19, 2.582, 22.652], [-5.782, 6.857, 22.638], [-0.543, 7.903, 22.63], [2.427, 5.768, 22.634], [-3.561, 10.036, 22.64], [-1.675, 6.303, 24.602], [1.298, 4.169, 24.656], [-4.667, 8.451, 24.602], [-3.907, 3.104, 24.569], [-0.926, 0.998, 24.671], [-6.893, 5.247, 24.627], [-4.291, 5.784, 24.567], [-1.312, 3.646, 24.607], [-7.25, 7.897, 24.672], [-2.064, 8.978, 24.576], [0.951, 6.817, 24.598], [-5.036, 11.099, 24.651]]}}], "notes_on_the_results": {"notes": ["the search could add or remove atoms at the chemical potentials given, as if from a reservoir, and the interface energy includes what that gained; had the two crystals been their only source, with pure elements left over or the alloy's proportions shifted, the same cells would give 1.48 J/m², or less if those elements reacted in turn"]}, "run_times": ["structure search with the learned potential PET-MAD, 3 runs (106 to 168 atoms): 736 to 1,024 s each on 16 vCPUs (AMD EPYC, Intel Xeon).", "r²SCAN relaxation in our DFT code, 2 runs (161 to 168 atoms): 437 to 578 s each on 16 vCPUs (Intel Xeon).", "r²SCAN single point in our DFT code (168 atoms): 441 s on 60 vCPUs (AMD EPYC).", "r²SCAN single point in our DFT code (161 atoms): 141 s on 60 vCPUs (AMD EPYC)."]}